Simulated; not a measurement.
{"formula": "Na3AgO2", "space_group": "Ibam", "property": "point defect", "of": {"defect": "Ca on Na's site", "site": ["Na", "4a", 0, 0, 0.25]}, "method": {"name": "HSE06 supercell at one k-point, with the atoms held where r²SCAN left them after a search in PBEsol, and corrected for its size", "program": "VASP 6.6.1, with our DFT code for the band gap and the permittivities, and pydefect 0.10.1 for the correction"}, "notes": ["Charges from +1 to −1 were calculated, in a supercell of 60 atoms whose images lie 10.2 Å apart. There, at one mean-value k-point, away from Γ, VASP relaxed eleven defect structures with PBEsol, and then, with r²SCAN, the best at each charge that the defect held. A relaxation stops, often at its first step in the second functional, once it is predicted to gain under 4 meV more in the first or 8 meV in the second, and that gain is counted. One that runs out of steps may have up to 50 meV left. The size correction (after Kumagai and Oba) uses a static permittivity of 6.8 to 7.1 by axis. Of two sites it is on the one that is lowest at a charge of +1, by 0.13 eV in PBEsol. Its other charges were started only there, and on another site its levels may differ.", "Only the nearest neighbours are listed, so longer bonds may be left out.", "A shallow level's depth isn't the hybrid's own, since the model takes its mass and permittivity from the study in r²SCAN.", "The remaining notes are on the crystal's structure and ground state.", "r²SCAN puts Cu's and Ag's filled d levels too high, so such a compound's gap is typically 0.8 to 1.5 eV too narrow, and can close."], "caution": "Some of these results are doubtful; see the notes after them.", "structure": {"cell": {"a": 5.432, "b": 10.843, "c": 5.882}, "sites": [["Na", "4a", 0, 0, 0.25], ["Na", "8g", 0, 0.2604, 0.25], ["Ag", "4d", 0.5, 0, 0], ["O", "8j", 0.2258, 0.1353, 0]], "relaxed_in": "r²SCAN", "starting_structure": "a measured one from the Crystallography Open Database"}, "values": {"host_band_gap_eV": 2.28, "stable_charges": [1, 0], "transition_levels": [{"charges": "+1/0", "above_valence_band_eV": 2.08, "below_conduction_band_eV": 0.2, "kind": "shallow donor"}]}, "ground_state": {"method": "r²SCAN", "program": "our DFT code", "energy_above_hull_meV_per_atom": 0, "magnetic_order": "none"}, "notes_on_the_results": {"notes": ["VASP then ran HSE06 on two of the defect's structures and on the perfect cell, with the atoms held. Those are the states that were stable in r²SCAN or might become so, and the hybrid hasn't tested any other charge. The valence-band top is the perfect cell's highest level, moved by r²SCAN's step from its k-point to the true top, and the gap of 2.3 eV is HSE06's by our DFT code.", "As the Fermi level rises through the gap, the defect's charge goes from +1 to 0. (+1/0) is shallow: no deeper state of its electron was found, and a hydrogen-like model with a calculated band mass of 0.7 free-electron masses binds it by roughly 0.2 eV. No negative state was found to be stable in the gap.", "Counting from the valence-band top, the study from r²SCAN's energies, in the same gap, has (+1/0) shallow, about 0.2 eV from the conduction-band bottom by a hydrogen-like model.", "At a charge of +1, it has 4 O at 2.32 Å and 4 Na at 2.94 to 3.07 Å, where Na had 4 O at 2.41 Å and 4 Na at 2.82 to 2.94 Å.", "In HSE06 some of the charge is in a band at a charge of 0, so that state is left out.", "At a charge of −1 the extra electrons spread widely from each of the search's usual starting structures that settled in PBEsol, whose conduction band lies too low. So four distorted starting structures were relaxed again at a k-point where that band lies 0.60 eV higher. None gave a settled structure with those electrons localised in the gap. A DX centre isn't ruled out.", "These further numbers aren't settled. A state at a charge of 0 isn't counted, since some of the charge is in a band. If it is counted, then by HSE06's own states, at +1 and 0, (+1/0) lies 0.04 eV below the conduction-band bottom. The energy of so spread an electron depends on the cell. At its one k-point, the perfect crystal's lowest empty level lies 0.47 eV above the conduction-band bottom, and the electron gains up to 0.15 eV by exchange with itself.", "The remaining notes are on the crystal's structure and ground state.", "Learned potentials relaxed some other structures of this formula and put them higher, and DFT didn't calculate them, so one may still be lower."], "on_the_method": {"known_error": "Twenty donors' levels were 0.13 eV from measured ones on average, but the eight deeper than 0.1 eV were 0.3 off and the worst 1.2."}}, "run_times": {"this_property": ["Our DFT code, r²SCAN single point (12 atoms, 72 k-points): 8 s on 4 vCPUs (AMD EPYC).", "Our DFT code, HSE06 single point with band energies (12 atoms, 75 k-points, bands at 1 k-point): 37 s on 16 vCPUs (AMD EPYC).", "Our DFT code, r²SCAN single point with band energies (12 atoms, 135 k-points, bands at 4 k-points): 12 s on 4 vCPUs (AMD EPYC).", "Our DFT code, r²SCAN DFPT Γ-point phonons, permittivity and Born charges with their ground state (12 atoms, 96 k-points, further k-points of its own for the field's response): 38 s on 16 vCPUs (AMD EPYC).", "pydefect, finite-size charge corrections, 11 runs: 2 s each on 4 vCPUs, summing to 22 s.", "Its runs, timed or not, include those on the perfect crystal, and the semilocal search for the defect's structures."]}}